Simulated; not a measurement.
{"formula": "Ag3GeF7", "space_group": "Cm", "property": "large polarons", "method": {"name": "r²SCAN, by Fröhlich's model and Feynman's solution of it, from the band masses, the Born charges and the vibrations at Γ", "program": "dft", "known_error": "In our tests on six simple semiconductors and halides, the electrons' coupling lay within 20% of the value that follows from measurements in five (listed by Devreese, arXiv:cond-mat/0004497) and was half of it in CuCl (whose measured phonon we took from memory), and holes, edges of d or f bands and compounds of Pb, Bi or Po weren't tested."}, "notes": ["Masses are in electron masses, at the polar phonons' energy from each band edge, and α is the Fröhlich coupling. The model leaves out short-range forces, which can trap a carrier whatever its α.", "Here k is in the reciprocal vectors of the cell that is given.", "The remaining notes are on the crystal's structure and ground state.", "r²SCAN puts Cu's and Ag's filled d levels too high, so such a compound's gap is typically 1 to 2 eV too narrow, and can close."], "caution": "Some of these results are doubtful; see the notes after them.", "values": {"electron_frohlich_coupling": 4.68, "electron_polaron_binding_meV": 126, "electron_polaron_mass_m_e": 1.9, "hole_frohlich_coupling": null, "hole_polaron_binding_meV": null, "hole_polaron_mass_m_e": null, "mean_longitudinal_polar_phonon_meV": 25}, "structure": {"cell": {"a": 7.933, "b": 7.545, "c": 5.74, "beta": 116.8}, "sites": [["Ag", "2a", 0, 0, 0], ["Ag", "4b", 0.0199, 0.2334, 0.4023], ["Ge", "2a", 0.5078, 0, 0.9138], ["F", "2a", -0.0115, 0, 0.6073], ["F", "2a", 0.3855, 0, 0.1173], ["F", "2a", 0.6434, 0, 0.7306], ["F", "4b", 0.1632, 0.3291, 0.1262], ["F", "4b", 0.359, 0.1709, 0.7092]], "relaxed_in": "r²SCAN", "starting_structure": "a calculated one from the Alexandria database"}, "ground_state": {"method": "r²SCAN", "program": "dft", "energy_above_hull_meV_per_atom": 26, "magnetic_order": "none"}, "notes_on_the_results": {"notes": ["ε∞ is 2.90 and ε₀ is 10.1, and 1/ε∞ − 1/ε₀, as a mean over directions, is 0.244. The longitudinal polar modes that screen most lie between 9 and 77 meV. One mean stands for them only roughly.", "Electrons, at Γ: the conductivity mass is 0.58, and α uses ⟨√m⟩² = 0.58. Summed over the polar modes, α is 4.68, and with a mean phonon of 25 meV the length √(ħ/2mω) is 16.1 Å. The polaron is bound by 126 meV, and its mass is 1.9.", "Holes, at the zone-boundary point k = (1, 0, −0.5): the conductivity mass is 3.8, and α uses ⟨√m⟩² = 4.3. Summed over the polar modes, α is 12.93, and with a mean phonon of 25 meV the length √(ħ/2mω) is 6.0 Å. The polaron is bound by 515 meV, and its mass is 2300. By direction and band, the masses run from about 2.2 to 9.2 or more, so one mass stands for them only roughly. The polaron's binding and mass are unsure, since so strongly coupled a carrier may well trap itself and hop, which a large polaron's model doesn't describe. None of these numbers for the holes counts as a value, since in r²SCAN another valley at the zone-boundary point k = (0, 0, 0.5), or a flat stretch of the band, lies within 0.05 eV of their edge, and the model leaves that out.", "With so narrow a calculated gap, ε∞ and a light band's mass can be far off, and the polarons' values with them.", "The remaining notes are on the crystal's structure and ground state.", "The crystal's relaxation moved far from the starting structure."]}, "run_times": {"this_property": ["r²SCAN DFPT Γ-point phonons, permittivity and Born charges with their ground state (11 atoms, 100 k-points, further k-points of its own for the field's response): 59 s on 16 vCPUs (AMD EPYC).", "r²SCAN single point with band energies, 5 runs (11 atoms, 60 k-points): from 11 s (bands at 15 k-points) to 25 s (bands at 105 k-points) on 4 vCPUs (AMD EPYC), summing to 85 s.", "Together these used 21 vCPU-minutes."]}}